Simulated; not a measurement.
{"formula": "Sc5Ge4", "space_group": "Pnma", "property": "pair of antisites", "of": {"defect": "Ge and Sc on each other's sites", "charge": 0}, "method": {"name": "r²SCAN supercell, relaxed in a fixed cell", "program": "dft", "known_error": "It wasn't checked against measurement; in our tests larger cells changed it by up to 0.52 eV, and may change it by more where the two atoms aren't neighbours or leave their sites."}, "notes": ["An element's sites are numbered in the order in which the structure lists them."], "values": {"energy_to_exchange_two_nearby_atoms_eV": null}, "structure": {"cell": {"a": 7.162, "b": 13.773, "c": 7.228}, "sites": [["Sc", "4c", 0.2128, 0.25, 0.0025], ["Sc", "8d", 0.0332, 0.1009, 0.6762], ["Sc", "8d", 0.1204, 0.6191, 0.8384], ["Ge", "4c", 0.08, 0.25, 0.3801], ["Ge", "4c", 0.3406, 0.25, 0.6412], ["Ge", "8d", 0.2199, 0.0434, 0.0312]], "relaxed_in": "r²SCAN", "starting_structure": "a calculated one from the Materials Project"}, "ground_state": {"method": "r²SCAN", "program": "dft", "energy_above_hull_meV_per_atom": 0, "magnetic_order": "none"}, "notes_on_the_results": {"notes": ["Its energy isn't settled. Of the 34 atoms over 5.1 Å away, it moves 21 by more than the 0.5 Å that is allowed. The largest such move is Sc's 1.03 Å, so the supercell may be too small for it, or the crystal unstable. In a supercell of 72 atoms that repeats every 10.2 Å, the calculation gave 3.84 eV for the exchange of Ge2–Sc3 (5.51 Å). The swap is set against the supercell relaxed without it, which lies 0.03 eV above the undistorted crystal. A lone swap's energy in this crystal may be very different, so nothing here counts as a value. A learned potential (PET-OMat) gave DFT its first guess. Ge3–Sc2 (2.81 Å), Ge3–Sc3 (2.81 Å), Ge1–Sc3 (2.82 Å), Ge3–Sc3 (2.73 Å), Ge2–Sc2 (3.02 Å), Ge2–Sc3 (2.85 Å), Ge1–Sc2 (2.99 Å), Ge3–Sc3 (2.71 Å), Ge3–Sc2 (3.00 Å), Ge2–Sc2 (2.80 Å), Ge3–Sc3 (4.51 Å), Ge2–Sc3 (5.12 Å), another Ge2–Sc3 (5.12 Å) and Ge3–Sc2 (3.42 Å) don't count, since on relaxing one of the two atoms goes back to its own site. But the exchange of Ge3–Sc2 (2.81 Å) then leaves another defect, with an atom of Ge 1.7 Å from the nearest Ge site. That takes only about 3.2 eV, on the relaxation's k-points and with no further check, so the crystal may disorder more easily than its swap suggests."]}, "run_times": {"this_property": ["The learned potential PET-OMat, relaxations of a supercell with an antisite pair, 2 runs (72 atoms): 62 s (17 defect positions) and 95 s (18 defect positions) on 16 vCPUs (AMD EPYC).", "r²SCAN relaxation in a fixed cell, 51 runs (72 atoms, 16 k-points): from 96 s (5 steps) to 12 min (spin-polarised, 6 steps) on 16 vCPUs, summing to 5.1 h.", "r²SCAN single point, 61 runs: from 20 s (36 atoms, 32 k-points) to 10 min (72 atoms, 16 k-points, spin-polarised) on 16 vCPUs, summing to 5.2 h.", "r²SCAN single point, 2 runs (72 atoms, 108 k-points, spin-polarised): 9.7 to 11 min each on 32 vCPUs (AMD EPYC).", "r²SCAN single point, 13 runs (72 atoms): from 3.7 min to 6.4 min (both of those: 16 k-points, spin-polarised) on 16 vCPUs (AMD EPYC), summing to 64 min.", "r²SCAN relaxation in a fixed cell (72 atoms, 16 k-points, 8 steps): 3.4 min on 16 vCPUs (AMD EPYC).", "Together these used 194 vCPU-hours.", "Its runs, timed or not, include those on the perfect crystal."]}}